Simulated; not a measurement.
{"formula": "V4O3F9", "space_group": "P1", "property": "electric field gradients and quadrupole couplings", "method": {"name": "r²SCAN+U (U = 1 eV on V)", "program": "dft", "known_error": "In our tests on 74 crystals, none a known magnet or with a U, 83 quadrupole couplings lay typically 10% from the measured ones, but small ones can be far off, and in four salts with nearly degenerate d orbitals Fe's Mössbauer splittings were mostly 1.6 to 3 times too large."}, "notes": ["The gradients are for atoms at rest. Vzz is the tensor's principal value of largest size. A coupling is the size of eQVzz/h, for the isotope's tabulated quadrupole moment Q (Stone, IAEA, INDC(NDS)-0833, 2021). A site's number counts its element's sites in the structure's order.", "The gradients are those of the magnetic state, whose order, uneven filling of the orbitals or slight distortion can give a site a gradient or an asymmetry that the structure's symmetry forbids. Where it makes a site's atoms differ, the largest is given. An NQR line leaves out the hyperfine field of that order, which would split it.", "The remaining notes are on the crystal's structure and ground state.", "In our tests on five chlorides and bromides, the gap in r²SCAN with a U was up to 1.5 eV too narrow. We have tested no fluoride, whose gap may be several eV too narrow.", "r²SCAN+U can choose the wrong magnetic order, or give one to a crystal that really has none."], "caution": "Some of these results are doubtful; see the notes after them.", "structure": {"cell": {"a": 5.121, "b": 5.287, "c": 17.101, "alpha": 88.97, "beta": 81.78, "gamma": 61.18}, "sites": [["V", "1a", 0, 0, 0], ["V", "1a", 0.0047, 0.5281, 0.4982], ["V", "1a", 0.2401, 0.3974, 0.1293], ["V", "1a", 0.2696, 0.8754, 0.6306], ["V", "1a", 0.5294, 0.2969, 0.7506], ["V", "1a", 0.5506, 0.7617, 0.2524], ["V", "1a", 0.767, 0.6456, 0.8753], ["V", "1a", 0.7753, 0.1082, 0.3774], ["O", "1a", 0.3066, 0.6059, 0.6865], ["O", "1a", 0.6739, 0.4643, 0.7935], ["O", "1a", 0.6839, 0.9458, 0.2932], ["O", "1a", 0.8268, 0.8015, 0.4419], ["O", "1a", 0.8648, 0.8229, 0.958], ["O", "1a", 0.8814, 0.5754, 0.1679], ["F", "1a", 0.1876, 0.4205, 0.8361], ["F", "1a", 0.1942, 0.9085, 0.336], ["F", "1a", 0.1991, 0.2171, 0.0393], ["F", "1a", 0.2164, 0.7132, 0.5378], ["F", "1a", 0.2327, 0.2031, 0.5635], ["F", "1a", 0.2497, 0.697, 0.0637], ["F", "1a", 0.3155, 0.0488, 0.1841], ["F", "1a", 0.3328, 0.087, 0.7094], ["F", "1a", 0.348, 0.8718, 0.915], ["F", "1a", 0.3509, 0.3212, 0.4163], ["F", "1a", 0.3745, 0.5309, 0.2118], ["F", "1a", 0.6917, 0.1757, 0.0896], ["F", "1a", 0.701, 0.6924, 0.5906], ["F", "1a", 0.7409, 0.4299, 0.3167], ["F", "1a", 0.7414, 0.9393, 0.8055], ["F", "1a", 0.7911, 0.3506, 0.9446], ["F", "1a", 0.8374, 0.1147, 0.6593], ["F", "1a", 0.8436, 0.2922, 0.4679]], "relaxed_in": "r²SCAN+U (U = 1 eV on V)", "starting_structure": "a calculated one from the Materials Project"}, "values": {"sites": {"V1": {"Vzz_1e21_V_per_m2": 0.68, "asymmetry": 0.77, "Vzz_axis": "at 20° to its shortest bond (to O)", "isotope": "51V", "quadrupole_coupling_size_MHz": 0.855, "highest_NQR_line_MHz": 0.172}, "V2": {"Vzz_1e21_V_per_m2": -1.99, "asymmetry": 0.35, "Vzz_axis": "at 83° to its shortest bond (to O)", "isotope": "51V", "quadrupole_coupling_size_MHz": 2.51, "highest_NQR_line_MHz": 0.53}, "V3": {"Vzz_1e21_V_per_m2": 2.22, "asymmetry": 0.4, "Vzz_axis": "towards a neighbouring O", "isotope": "51V", "quadrupole_coupling_size_MHz": 2.79, "highest_NQR_line_MHz": 0.588}, "V4": {"Vzz_1e21_V_per_m2": 1.26, "asymmetry": 0.85, "Vzz_axis": "at 26° to its shortest bond (to O)", "isotope": "51V", "quadrupole_coupling_size_MHz": 1.59, "highest_NQR_line_MHz": 0.313}, "V5": {"Vzz_1e21_V_per_m2": 1.59, "asymmetry": 0.9, "Vzz_axis": "at 81° to its shortest bond (to O)", "isotope": "51V", "quadrupole_coupling_size_MHz": 2.0, "highest_NQR_line_MHz": 0.392}, "V6": {"Vzz_1e21_V_per_m2": -1.22, "asymmetry": 0.94, "Vzz_axis": "at 65° to its shortest bond (to O)", "isotope": "51V", "quadrupole_coupling_size_MHz": 1.54, "highest_NQR_line_MHz": 0.298}, "V7": {"Vzz_1e21_V_per_m2": -12.6, "asymmetry": 0.03, "Vzz_axis": "towards a neighbouring O", "isotope": "51V", "quadrupole_coupling_size_MHz": 15.8, "highest_NQR_line_MHz": 3.39}, "V8": {"Vzz_1e21_V_per_m2": -9.29, "asymmetry": 0.24, "Vzz_axis": "along its bonds to F and O", "isotope": "51V", "quadrupole_coupling_size_MHz": 11.7, "highest_NQR_line_MHz": 2.49}, "O1": {"Vzz_1e21_V_per_m2": -1.4, "asymmetry": 0.74, "isotope": "17O", "quadrupole_coupling_size_MHz": 0.868, "highest_NQR_line_MHz": 0.24}, "O2": {"Vzz_1e21_V_per_m2": -0.35, "asymmetry": 0.3, "isotope": "17O", "quadrupole_coupling_size_MHz": 0.217, "highest_NQR_line_MHz": 0.064}, "O3": {"Vzz_1e21_V_per_m2": -0.45, "asymmetry": 0.4, "isotope": "17O", "quadrupole_coupling_size_MHz": 0.279, "highest_NQR_line_MHz": 0.081}, "O4": {"Vzz_1e21_V_per_m2": -0.79, "asymmetry": 0.2, "isotope": "17O", "quadrupole_coupling_size_MHz": 0.488, "highest_NQR_line_MHz": 0.145}, "O5": {"Vzz_1e21_V_per_m2": 0.31, "asymmetry": 0.52, "isotope": "17O", "quadrupole_coupling_size_MHz": 0.191, "highest_NQR_line_MHz": 0.055}, "O6": {"Vzz_1e21_V_per_m2": -1.28, "asymmetry": 0.67, "isotope": "17O", "quadrupole_coupling_size_MHz": 0.793, "highest_NQR_line_MHz": 0.222}, "F1": {"Vzz_1e21_V_per_m2": 11.5, "asymmetry": 0.34}, "F2": {"Vzz_1e21_V_per_m2": 11.4, "asymmetry": 0.22}, "F3": {"Vzz_1e21_V_per_m2": 10.4, "asymmetry": 0.2}, "F4": {"Vzz_1e21_V_per_m2": 11.8, "asymmetry": 0.23}, "F5": {"Vzz_1e21_V_per_m2": 8.96, "asymmetry": 0.12}, "F6": {"Vzz_1e21_V_per_m2": 11.4, "asymmetry": 0.3}, "F7": {"Vzz_1e21_V_per_m2": 12.1, "asymmetry": 0.21}, "F8": {"Vzz_1e21_V_per_m2": 10.9, "asymmetry": 0.09}, "F9": {"Vzz_1e21_V_per_m2": 11.5, "asymmetry": 0.34}, "F10": {"Vzz_1e21_V_per_m2": 11.6, "asymmetry": 0.23}, "F11": {"Vzz_1e21_V_per_m2": 10.8, "asymmetry": 0.08}, "F12": {"Vzz_1e21_V_per_m2": 10.6, "asymmetry": 0.16}, "F13": {"Vzz_1e21_V_per_m2": 11.8, "asymmetry": 0.23}, "F14": {"Vzz_1e21_V_per_m2": 11.5, "asymmetry": 0.22}, "F15": {"Vzz_1e21_V_per_m2": 11.5, "asymmetry": 0.37}, "F16": {"Vzz_1e21_V_per_m2": 11.8, "asymmetry": 0.33}, "F17": {"Vzz_1e21_V_per_m2": 11.6, "asymmetry": 0.23}, "F18": {"Vzz_1e21_V_per_m2": 11.5, "asymmetry": 0.18}}}, "ground_state": {"method": "r²SCAN+U", "program": "dft", "energy_above_hull_meV_per_atom": 3, "magnetic_order": "ferrimagnetic", "kind_of_order_is_decided_in_this_method": false}, "notes_on_the_results": {"notes": ["By Löwdin's projections, V3's d orbitals hold 3.06 electrons, and dxy + dx²−y² − (dxz + dyz)/2 − dz² is +0.35, with z along the axis of Vzz; V7's d orbitals hold 3.08 electrons, and dxy + dx²−y² − (dxz + dyz)/2 − dz² is −0.77, with z along the axis of Vzz; V8's d orbitals hold 3.08 electrons, and dxy + dx²−y² − (dxz + dyz)/2 − dz² is −0.66, with z along the axis of Vzz. These counts move charge from anions to cations, so they compare only between sites with like neighbours, and to about 0.03 electron. A positive imbalance makes Vzz more positive, but uneven p orbitals, which aren't counted, often outweigh it.", "Where the asymmetry is near 1, Vzz's sign and axis say little.", "The remaining notes are on the crystal's structure and ground state.", "The magnetic order is undecided, since the lowest states are too close to rank with confidence.", "The electrons with a U may settle in several states, and this is the lowest that a search found in this cell."]}, "run_times": {"this_property": ["r²SCAN+U single point with electric field gradients (32 atoms, 112 k-points, spin-polarised): 7.5 min on 16 vCPUs (Intel Xeon).", "r²SCAN+U single point (32 atoms, 112 k-points, spin-polarised): 5.5 min on 16 vCPUs (Intel Xeon).", "Together these used 3.5 vCPU-hours."]}}